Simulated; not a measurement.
{"material": "A free film of α (corundum, R-3c) Ga2O3 with (01-12) faces, 6 layers of cations thick, at its crystal's own lattice, bare", "series": ["A free film of α (corundum, R-3c) Ga2O3 with (01-12) faces, at its crystal's own lattice, bare. What changes is the thickness.", "A free film of a compound in the phase α (corundum, R-3c) with (01-12) faces, 6 layers of cations thick, at its crystal's own lattice, bare. What changes is the compound."], "method": "Plane-wave PAW DFT in VASP 6.6.1, with static nuclei and a 600 eV cutoff, on a neutral periodic film of Ga12O18 with 14 Å of vacuum and a dipole correction. It was cut from the crystal's r²SCAN+rVV10 structure (indexed on a cell of 4.991, 4.991 and 13.437 Å at 90.0°, 90.0° and 120.0°), with a face of 4.991 × 5.326 Å at 90.0°. Energies are on a 2×3 k-mesh that is shifted off Γ. Levels are on a 4×4 one with Γ, which can miss a band's edge, and so are HSE06's energies, as differences from r²SCAN+rVV10's. One-shot HSE06 is HSE06's energy and levels on r²SCAN+rVV10's orbitals, without self-consistency. There is no vibrational energy, substrate or electrode. The learned potential PET-MAD, with an electrostatic term of ours, relaxed 314 arrangements of a face on 2 cuts of the crystal, with the inside held, and then 19 whole films. It also relaxed 1 start made from the forms that like films take at another thickness or strain, in a smaller cell or in a like compound. With steps from PET-MAD, r²SCAN+rVV10 relaxed 1 structure. No larger cell was searched, and no other phase unless this film or a like one fell into it. Every atom was free, with no symmetry. The other functionals' values are single points on that structure and on its crystal's. By our own marks, a film keeps its phase if at most a twentieth of its middle layers' bonds break, as few are new, and as vectors they lie within 0.35 Å of the crystal's on average. A bond that moves by over 1.2 Å counts as broken.", "known_errors": ["r²SCAN+rVV10's bare surface energies, as means over Wulff shapes, against 17 measured on oxides, nearly all by calorimetry on powders: 28% off on average (our mark is 25%), and 7 are too large in size; the changes between them are 79% off (mark 50%), and 37 of 49 go the right way. This missed our marks. The measurements disagree too: monoclinic ZrO2 has 3.45 J/m² by its heat of solution (Radha et al., 2009), and 1.93 by that of adsorbing water (Drazin and Castro, 2015).", "r²SCAN+rVV10's shifts of the outer atoms, against 18 from diffraction on TiO2, Al2O3, MgO and ZnO: 64% off on average (our mark is 40%), and 12 are too large in size; 16 of 18 have the right sign. This missed our marks.", "The crystals' ionisation energies in HSE06, one-shot or self-consistent, against 9 from photoemission on oxides and GaN: 7% off on average (our mark is 10%), and 3 are too large in size; the changes between them are 71% off (mark 50%), and 24 of 27 go the right way. This missed our marks.", "A search with twice the effort, from another seed, found a lower form, by over 0.02 J/m², in 0 of 40 bare films that keep their phase. The largest gain was 0.00 J/m², or 0% of their mean surface energy.", "The records give the forms so found, but a film with no such start may have missed as much.", "In PBEsol, Quantum ESPRESSO's energies for each area differ from VASP's by 1.1% on average, in 82 of our bare films.", "On average over the 11 of our bare Ga2O3 films that had both, one-shot HSE06 differs from self-consistent HSE06 by 0.3% in the energy for each area, +0.09 eV (+1.2%) in the ionisation energy and +0.02 eV (+0.5%) in the gap."], "thickness_at_the_crystal's_density_nm": 1.09, "r²SCAN+rVV10_phase": "Of the 40 bonds that its middle has as cut, it has broken 0, and it has made 0 new. As vectors they lie 0.06 Å from the crystal's. The coordination there is 5.7. So it keeps its phase.", "energies": {"about": "The film's energy over that of its crystal, for the area of its two faces, so it's their mean.", "surface_energy_J_per_m2": {"r²SCAN+rVV10": 1.785, "r²SCAN": 1.54, "PBEsol": 1.396, "LDA": 1.604, "one-shot HSE06": 1.398, "spread_as_percent_of_the_main_value": 22}, "the_compound's_usual_phase": "β (C2/m)", "the_film's_energy_over_that_phase's_crystal_meV_per_cation": {"r²SCAN+rVV10": 492.2, "r²SCAN": 454.4, "PBEsol": 410.8, "LDA": 437.4, "one-shot HSE06": 458.9}, "its_own_crystal's_part_of_that_meV_per_cation": {"r²SCAN+rVV10": -1.3, "r²SCAN": 28.6, "PBEsol": 24.7, "LDA": -6.1, "one-shot HSE06": 72.4}}, "r²SCAN+rVV10_stress": {"about": "The film's stress beyond its crystal's, as the mean of its two faces. It's positive where a face would shrink, and x is along the cell's first axis.", "surface_stress_N_per_m": {"xx": -0.05, "yy": 1.66, "xy": 0.0}}, "levels_eV": {"the_top's_vacuum_over_the_bottom's": {"r²SCAN+rVV10": 0.0, "r²SCAN": 0.0, "PBEsol": 0.0, "LDA": 0.0}, "about_the_edges": "Against the vacuum beside each face. The film's own edges are its last filled and first empty levels, wherever in the film they lie. The crystal's edges are those of the bulk, placed by the mean potential at the middle layers' cations, so they leave out surface states and confinement.", "the_film's_own_edges": {"r²SCAN+rVV10": {"top": {"ionisation_energy": 6.92, "electron_affinity": 4.09}, "bottom": {"ionisation_energy": 6.92, "electron_affinity": 4.09}, "gap": 2.83}, "one-shot HSE06": {"top": {"ionisation_energy": 7.75, "electron_affinity": 3.8}, "bottom": {"ionisation_energy": 7.75, "electron_affinity": 3.8}, "gap": 3.95}}, "the_crystal's_edges": {"r²SCAN+rVV10": {"top": {"ionisation_energy": 7.26, "electron_affinity": 3.76}, "bottom": {"ionisation_energy": 7.26, "electron_affinity": 3.76}, "gap": 3.5}, "one-shot HSE06": {"top": {"ionisation_energy": 8.03, "electron_affinity": 3.45}, "bottom": {"ionisation_energy": 8.04, "electron_affinity": 3.45}, "gap": 4.58}}}, "r²SCAN+rVV10_structure": {"about": "Coordinations are Hoppe's effective ones, with their weighted bond lengths. An anion's charge is Bader's, with its hydrogens'. A face's anions are those down to 1.2 Å under its outer layer of cations.", "space_group_within_0.05_A": "P2/c", "its_cut_leaves_two_like_faces": true, "the_crystal": {"coordination": 5.7, "bond_A": 1.984, "bader_charge_e": 1.98, "anions": ["6 O on 4 cations at 2.00 Å, -1.32 e"]}, "layers_of_cations_from_the_top": {"coordination": [4.7, 5.8, 5.7, 5.7, 5.8, 4.7], "bond_A": [1.94, 1.996, 1.977, 1.977, 1.996, 1.94], "bader_charge_e": [1.92, 1.96, 1.98, 1.98, 1.96, 1.92]}, "spacings_between_them_A": [1.379, 2.169, 1.496, 2.169, 1.379], "their_changes_from_the_crystal's_percent": [-10.0, 3.2, -2.4, 3.2, -10.0], "each_face's_anions_and_any_foreign_ones_inside": {"top": ["2 O on 3 cations at 1.94 Å, -1.26 e", "2 O on 4 cations at 2.02 Å, -1.29 e"], "bottom": ["2 O on 3 cations at 1.94 Å, -1.26 e", "2 O on 4 cations at 2.02 Å, -1.29 e"]}, "cell_A": [[4.991, 0.0, 0.0], [0.0, 5.326, 0.0], [0.0, 0.0, 23.4]], "fractional_positions": {"O": "0.8500 0.2172 0.7013; 0.6479 0.7172 0.7013; 0.1932 0.6063 0.6594; 0.3047 0.1063 0.6594; 0.8433 0.9656 0.6060; 0.6544 0.4656 0.6060; 0.3445 0.7968 0.5481; 0.1528 0.2968 0.5481; 0.6966 0.1645 0.5000; 0.8006 0.6644 0.5000; 0.1528 0.0322 0.4519; 0.3445 0.5322 0.4519; 0.6544 0.8633 0.3940; 0.8432 0.3632 0.3940; 0.3046 0.2227 0.3406; 0.1930 0.7227 0.3406; 0.6478 0.6117 0.2987; 0.8499 0.1116 0.2987", "Ga": "0.5315 0.3834 0.6836; 0.9666 0.8834 0.6836; 0.0059 0.3258 0.6247; 0.4920 0.8258 0.6247; 0.4991 0.4406 0.5320; 0.9980 0.9406 0.5320; 0.4991 0.8883 0.4680; 0.9980 0.3883 0.4680; 0.4919 0.5034 0.3753; 0.0058 0.0033 0.3753; 0.5313 0.9454 0.3164; 0.9665 0.4454 0.3164"}}, "run_times": ["a crystal's r²SCAN+rVV10 relaxation in VASP, with steps from PET-MAD, 2 runs (10 atoms): 616 to 629 s each on 16 vCPUs (AMD EPYC).", "a search of the faces with the learned potential PET-MAD, 3 runs (30 atoms): 95 to 110 s each on 16 vCPUs (AMD EPYC, Intel Xeon).", "a film's r²SCAN+rVV10 relaxation in VASP, with steps from PET-MAD (30 atoms): 580 s on 16 vCPUs (Intel Xeon).", "relaxations with the learned potential PET-MAD, 2 runs (30 atoms): 16 to 21 s each on 8 vCPUs (AMD EPYC).", "a film's single points in VASP, in r²SCAN+rVV10, r²SCAN, PBEsol and the LDA, with Bader's charges by critic2 (30 atoms): 510 s on 16 vCPUs (Intel Xeon).", "a film's one-shot HSE06 single point in VASP, after one in r²SCAN+rVV10 (30 atoms): 767 s on 16 vCPUs (AMD EPYC).", "a crystal's single points in VASP, in r²SCAN+rVV10, r²SCAN, PBEsol and the LDA, with Bader's charges by critic2 (10 atoms): 284 s on 8 vCPUs (AMD EPYC).", "a crystal's one-shot HSE06 single point in VASP, after one in r²SCAN+rVV10, 3 runs (10 atoms): 357 to 472 s each on 16 vCPUs (AMD EPYC, Intel Xeon).", "a crystal's single points in VASP, in r²SCAN+rVV10, r²SCAN, PBEsol and the LDA, with Bader's charges by critic2, 2 runs (10 atoms): 281 to 400 s each on 16 vCPUs (AMD EPYC, Intel Xeon)."]}